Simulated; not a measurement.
{"property": "core-level binding energies and their shifts (XPS)", "surface": "bare Rh(111)", "species": "What this step leaves on the surface.", "step": "Dissociative adsorption, on bare Rh(111): MoOCl₄ dissociates at its bond to Cl", "equation": "MoOCl₄ → MoOCl₃* + Cl*", "notation": "A star marks what is bound to the surface.", "molecules": ["MoOCl₄, tetrachlorooxomolybdenum"], "structure_from": "r²SCAN+rVV10 in our DFT code relaxed it, after a search with a learned potential. In that functional the step's energy is -4.71 eV, where a negative one is downhill. That doesn't show that the step occurs, and the product may have lower forms.", "series": ["Core levels after a step on several surfaces: MoOCl₄ dissociates at its bond to Cl, changing the surface", "Core levels after a step on bare Rh(111): a precursor of Mo dissociates at its bond to Cl, changing the rest of the precursor"], "slab": "The slab was cut from the bulk crystal, with 4 atomic layers. The lowest 2 are held at the bulk's places. Here its cell has 64 Rh, Mo, O and 4 Cl in all, on 0.99 nm², which makes 1.01 of the added species per nm².", "definition": "A binding energy is the energy that takes one electron out of that atom's core shell, with the other electrons relaxed and the nuclei held, as in the main line of an X-ray photoelectron spectrum (XPS). It counts from the Fermi level. For a shift from a gas, the clean face's work function is added. A shift is this line less the other, so that a positive one is a higher binding energy. Its initial-state part is the change in the depth of the shell's Kohn–Sham level without a hole, and its final-state part is the rest, which is negative where the hole is better screened. Satellites, multiplets and vibrations are left out.", "method": "Plane-wave PAW DFT in VASP 6.6.1, in r²SCAN, RPBE and PBEsol, all on that one structure, with a cutoff of 450 eV, real-space projectors, Gaussian smearing of 0.15 eV, a Γ-centred 3×3 mesh, and the Coulomb kernel cut off across the vacuum. The PAW files are Rh, Mo_sv, O and Cl_GW. Each energy is the difference of two self-consistent total energies, with and without the hole (ΔSCF). The hole is spherical and has no spin, and the rest of the core is frozen. The runs have no spin. The electron goes to the Fermi level. Our own classical correction, for a charge and its mirror image with the calculated dipole, takes out the repulsion of the hole's periodic images. Charges are Bader's, from critic2, and count the hole's own. They're only a rough guide to a shift, since a hole makes its atom's basin swell, and the border between two atoms of one element moves easily. So a species' gain of Bader electrons overstates what the hole draws from the slab, most of all where its atom is bonded to the surface. A bond here is a distance within about 0.4 Å of the sum of two covalent radii.", "scale": "The calculation gives only differences, so each functional is made to match one measured line of each element, which no shift depends on: Mo 3d5/2 at 227.9 eV from the Fermi level in molybdenum (as given by the X-Ray Data Booklet); Cl 2p3/2 at 207.39 eV in HCl gas (as given by Beach, 1985); O 1s at 539.9 eV in H2O gas (as given by Ozaki et al., 2016); Rh 3d5/2 at 307.2 eV from the Fermi level in rhodium (as given by the X-Ray Data Booklet).", "known_errors": "Our lab check was on faces of metals, clean and with atoms or small molecules. r²SCAN missed 19 measured shifts of the substrate's own top atoms by 0.07 eV on average, or 20% of their mean size (RPBE by 0.06 eV and PBEsol by 0.06 eV), and by 0.1 at most, and had the right sign in 15 of the 15 of 0.2 eV or more. It missed 34 binding energies by 0.20 eV on average, or 0.05% (RPBE by 0.26 eV and PBEsol by 0.27 eV), and by 0.7 at most. In a change of those from one species or surface to another it missed by 0.29 eV, or 23% of the changes' mean size. That met our own marks. It had no case like this one, with such a species on this sort of substrate, so these values' errors may be larger. A transition metal's own line in a compound is less sure: r²SCAN missed 6 measured shifts of Ti, Cr, Fe and Co between gases by 0.45 eV on average, or 18% (HSE06 by 0.30 eV). The scale of Mo is set in a metallic crystal, and carries over to other materials less well. On such scales r²SCAN's binding energies of gases were off from measurements by -0.1 to +0.1 eV for Sn, -1.2 to -0.3 eV for Ti, -1.1 to -0.3 eV for Cr, +0.3 to +0.4 eV for Fe and +0.2 to +0.9 eV for Co (at most 0.3%), and no other element was tested. A distance between such a line and another element's has that error too, and shifts between like compounds should be surer. On the molecules by which we chose the PAW files, r²SCAN's shifts differed on average from those of all-electron PySCF, whose whole core relaxes, by 0.17 eV for Mo (3%; 4 molecules; 0.04 eV in the final-state part alone), 0.09 eV for Cl (3%; 7 molecules; 0.03 eV in the final-state part alone) and 0.03 eV for O (2%; 8 molecules; 0.05 eV in the final-state part alone). No all-electron calculation has tested the frozen core of Rh. In tests on Al, Cu or Ru, a line moved by 0.02 eV on average and 0.07 at most with the holes twice as far apart, at the same coverage (6 holes, in PBEsol); by 0.01 eV on average and 0.02 at most with a finer k-mesh (6 holes, in PBEsol); by 0.04 eV on average and 0.14 at most with a cutoff of 600 eV and exact projectors (6 holes, in r²SCAN). At the top of a tall species the holes' distance moved one by 0.11 eV. No thicker slab of a metal was tested. No shift of a surface species from a free molecule was checked against measurements, and such a one also has the error of the face's vacuum level. The lines are for this coverage, and include the field of the species in the other cells. In three PBEsol tests outside metals, a quarter of the coverage moved a line by 0.14 to 0.37 eV, or 14 to 27% of the species' change to the vacuum level. A line also depends on its structure: bonds 0.02 Å shorter moved one molecule's Hf 4f by 0.22 eV.", "substrate": {"about": "Its own lines are of a hole in a supercell of 64 atoms of the bulk crystal, at the slab's calculated lattice. The scales' crystals have lattices of their own, so even a pure metal's line can differ a little from the one that sets its scale.", "binding_energy_eV": {"Rh 3d5/2": {"r²SCAN": 307.22, "RPBE": 307.22, "PBEsol": 307.22}}, "clean_face's_work_function_eV": {"r²SCAN": 5.14, "RPBE": 4.97, "PBEsol": 5.29}, "work_function_with_the_species_in_r²SCAN_eV": 5.26}, "lines": [{"line": "Mo 3d5/2", "atom": "Mo1", "which_is": "Mo in Cl3MoO, bonded to O and 3 Cl, and to 3 Rh of the surface", "atoms_like_it_with_itself": 1, "bond_lengths_ang": {"O": [1.68], "Cl": [2.41, 2.41, 2.63], "surface Rh": [2.38, 2.76, 3.03]}, "height_over_the_clean_face's_outermost_heavy_atom_ang": 2.2, "binding_energy_eV": {"r²SCAN": 229.31, "RPBE": 229.17, "PBEsol": 229.16}, "shifts": [{"from": "free MoOCl4's Mo bonded to O and 4 Cl", "eV": {"r²SCAN": -5.63, "RPBE": -5.41, "PBEsol": -5.09}, "initial-state_part_in_r²SCAN_eV": -2.36, "final-state_part_in_r²SCAN_eV": -3.27}], "in_r²SCAN": {"bader_charge_without_and_with_the_hole_e": [1.81, 1.39], "species'_gain_of_bader_electrons_with_the_hole": 1.19, "correction_for_the_hole's_images_already_included_eV": 0.0}}, {"line": "Cl 2p3/2", "atom": "Cl2", "which_is": "Cl, bonded to 3 Rh of the surface", "atoms_like_it_with_itself": 1, "bond_lengths_ang": {"surface Rh": [2.43, 2.44, 2.45]}, "height_over_the_clean_face's_outermost_heavy_atom_ang": 1.9, "binding_energy_eV": {"r²SCAN": 198.5, "RPBE": 198.58, "PBEsol": 198.64}, "shifts": [{"from": "free MoOCl4's Cl bonded to Mo", "eV": {"r²SCAN": -2.16, "RPBE": -2.13, "PBEsol": -1.88}, "initial-state_part_in_r²SCAN_eV": 0.53, "final-state_part_in_r²SCAN_eV": -2.69}], "in_r²SCAN": {"bader_charge_without_and_with_the_hole_e": [-0.4, 0.0], "species'_gain_of_bader_electrons_with_the_hole": 0.68, "correction_for_the_hole's_images_already_included_eV": 0.0}}, {"line": "O 1s", "atom": "O3", "which_is": "O in Cl3MoO, bonded to Mo", "atoms_like_it_with_itself": 1, "bond_lengths_ang": {"Mo": [1.68]}, "height_over_the_clean_face's_outermost_heavy_atom_ang": 3.1, "binding_energy_eV": {"r²SCAN": 529.83, "RPBE": 529.86, "PBEsol": 529.98}, "shifts": [{"from": "free MoOCl4's O bonded to Mo", "eV": {"r²SCAN": -4.15, "RPBE": -4.1, "PBEsol": -3.84}, "initial-state_part_in_r²SCAN_eV": -1.5, "final-state_part_in_r²SCAN_eV": -2.65}], "in_r²SCAN": {"bader_charge_without_and_with_the_hole_e": [-0.76, -0.58], "species'_gain_of_bader_electrons_with_the_hole": 0.94, "correction_for_the_hole's_images_already_included_eV": 0.0}}, {"line": "Cl 2p3/2", "atom": "Cl4", "which_is": "Cl in Cl3MoO, bonded to Mo, and to 2 Rh of the surface", "atoms_like_it_with_itself": 1, "bond_lengths_ang": {"Mo": [2.63], "surface Rh": [2.47, 2.53]}, "height_over_the_clean_face's_outermost_heavy_atom_ang": 2.1, "binding_energy_eV": {"r²SCAN": 198.56, "RPBE": 198.62, "PBEsol": 198.68}, "shifts": [{"from": "free MoOCl4's Cl bonded to Mo", "eV": {"r²SCAN": -2.1, "RPBE": -2.09, "PBEsol": -1.84}, "initial-state_part_in_r²SCAN_eV": 0.5, "final-state_part_in_r²SCAN_eV": -2.6}], "in_r²SCAN": {"bader_charge_without_and_with_the_hole_e": [-0.47, -0.03], "species'_gain_of_bader_electrons_with_the_hole": 0.69, "correction_for_the_hole's_images_already_included_eV": -0.01}}, {"line": "Cl 2p3/2", "atom": "Cl5", "which_is": "Cl in Cl3MoO, bonded to Mo, and to Rh of the surface", "atoms_like_it_with_itself": 2, "bond_lengths_ang": {"Mo": [2.41], "surface Rh": [2.45]}, "height_over_the_clean_face's_outermost_heavy_atom_ang": 2.5, "binding_energy_eV": {"r²SCAN": 198.44, "RPBE": 198.48, "PBEsol": 198.52}, "shifts": [{"from": "free MoOCl4's Cl bonded to Mo", "eV": {"r²SCAN": -2.21, "RPBE": -2.23, "PBEsol": -2.0}, "initial-state_part_in_r²SCAN_eV": 0.07, "final-state_part_in_r²SCAN_eV": -2.28}], "in_r²SCAN": {"bader_charge_without_and_with_the_hole_e": [-0.51, -0.01], "species'_gain_of_bader_electrons_with_the_hole": 0.72, "range_of_the_like_atoms'_initial-state_shifts_from_this_one_eV": [0.0, 0.16], "correction_for_the_hole's_images_already_included_eV": -0.01}}, {"line": "Rh 3d5/2", "atom": "Rh6", "which_is": "surface Rh bonded to 9 Rh, and to Cl and Mo of the species", "atoms_like_it_with_itself": 2, "bond_lengths_ang": {"Rh": "2.64 to 2.78", "species Cl": [2.45], "species Mo": [3.03]}, "height_over_the_clean_face's_outermost_heavy_atom_ang": 0.1, "binding_energy_eV": {"r²SCAN": 306.92, "RPBE": 306.91, "PBEsol": 306.92}, "shifts": [{"from": "the substrate's own line", "eV": {"r²SCAN": -0.3, "RPBE": -0.31, "PBEsol": -0.3}, "initial-state_part_in_r²SCAN_eV": -0.38, "final-state_part_in_r²SCAN_eV": 0.08}], "in_r²SCAN": {"bader_charge_without_and_with_the_hole_e": [0.04, -0.08], "range_of_the_like_atoms'_initial-state_shifts_from_this_one_eV": [0.0, 0.14], "correction_for_the_hole's_images_already_included_eV": 0.0}}, {"line": "Rh 3d5/2", "atom": "Rh7", "which_is": "surface Rh bonded to 9 Rh, and to Cl of the species", "atoms_like_it_with_itself": 5, "bond_lengths_ang": {"Rh": "2.62 to 2.76", "species Cl": [2.45]}, "height_over_the_clean_face's_outermost_heavy_atom_ang": 0.0, "binding_energy_eV": {"r²SCAN": 306.88, "RPBE": 306.88, "PBEsol": 306.89}, "shifts": [{"from": "the substrate's own line", "eV": {"r²SCAN": -0.34, "RPBE": -0.34, "PBEsol": -0.33}, "initial-state_part_in_r²SCAN_eV": -0.4, "final-state_part_in_r²SCAN_eV": 0.06}], "in_r²SCAN": {"bader_charge_without_and_with_the_hole_e": [0.09, -0.04], "range_of_the_like_atoms'_initial-state_shifts_from_this_one_eV": [-0.09, 0.02], "correction_for_the_hole's_images_already_included_eV": 0.0}}, {"line": "Rh 3d5/2", "atom": "Rh8", "which_is": "surface Rh bonded to 9 Rh, and to Mo of the species", "atoms_like_it_with_itself": 1, "bond_lengths_ang": {"Rh": "2.61 to 2.78", "species Mo": [2.38]}, "height_over_the_clean_face's_outermost_heavy_atom_ang": 0.0, "binding_energy_eV": {"r²SCAN": 307.29, "RPBE": 307.26, "PBEsol": 307.23}, "shifts": [{"from": "the substrate's own line", "eV": {"r²SCAN": 0.07, "RPBE": 0.04, "PBEsol": 0.01}, "initial-state_part_in_r²SCAN_eV": -0.17, "final-state_part_in_r²SCAN_eV": 0.24}], "in_r²SCAN": {"bader_charge_without_and_with_the_hole_e": [-0.15, -0.25], "correction_for_the_hole's_images_already_included_eV": 0.0}}], "agreement_of_the_functionals": {"shifts_whose_sign_they_agree_on": 7, "shifts_whose_sign_they_disagree_on": 0, "other_shifts_within_0.1_eV_of_zero_in_one_or_more": 1, "their_mean_span": "0.21 eV, or 10% of the shifts' mean size"}, "clean_face's_top_atoms'_binding_energies_in_r²SCAN_eV": ["Rh bonded to 9 Rh, 0.0 Å deep: 306.79", "Rh bonded to 12 Rh, 2.2 Å deep: 307.41"], "structure": {"about": "In Å, with z along the outward normal. The atoms with lines are numbered, and the rest of the species and the slab's nearest atoms follow.", "cell_ang": [[10.714, 0.0, 0.0], [-5.357, 9.279, 0.0], [0.0, 0.0, 20.0]], "atoms": ["Mo1 0.00 0.00 0.00", "Cl2 3.39 4.46 -0.31", "O3 -1.39 -0.22 0.91", "Cl4 -0.53 2.58 -0.05", "Cl5 2.24 0.83 0.36", "Rh6 2.12 0.58 -2.08", "Rh7 3.42 2.87 -2.17", "Rh8 -0.66 0.54 -2.22", "Cl 0.94 -2.19 0.33", "Rh 0.71 -1.75 -2.01", "Rh 2.02 5.25 -2.16", "Rh 4.76 5.22 -2.18", "Rh 0.71 2.92 -2.16", "Rh -1.96 2.88 -2.12", "Rh -0.61 -0.98 -4.33", "Rh 3.39 1.36 -4.31", "Rh -1.96 1.35 -4.36", "Rh 4.76 0.57 -2.19", "Rh -1.99 -1.73 -2.18", "Rh 4.74 3.67 -4.35", "Rh 0.73 1.34 -4.34", "Rh -3.32 0.56 -2.19", "Rh 2.04 3.66 -4.32", "Rh 6.11 2.87 -2.19", "Rh 3.42 -1.75 -2.19", "Rh 2.04 -0.96 -4.30", "Rh 2.07 -4.06 -2.19", "Rh 4.72 -4.03 -2.20"]}, "run_times": ["the ground state of a slab in VASP, in PBEsol and then RPBE and then r²SCAN (70 atoms): 1,749 s on 16 vCPUs (Intel Xeon).", "a core hole of a slab in VASP, in PBEsol and then RPBE and then r²SCAN, 8 runs (70 atoms): 1,730 to 3,293 s each on 16 vCPUs (AMD EPYC, Intel Xeon)."]}